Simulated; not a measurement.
{"formula": "BaCu(TeO3)2", "space_group": "C2/c", "property": "magnetic ground state among collinear orders", "method": {"name": "r²SCAN+U (U = 3 eV on Cu)", "program": "dft", "known_error": "It can choose the wrong order, or give one to a crystal that really has none, and on three antiferromagnets of divalent Cu in our tests, r²SCAN with a U made the strongest coupling 1.3 to 1.9 times the measured one. Its competing phases and elements may have used one too. Put on one zero, their energies agreed within 0.13 meV per atom in nine of ten, but about one magnetic run in fifty ended in another state."}, "notes": ["The moments are spins alone, and a site's is that within a sphere whose radius is about 0.4 of its atom's shortest bond.", "A label such as O1 counts that element's sites, in the structure's order.", "The values with spin–orbit coupling rest on a further run, with no atom moved and the spins started along c. All the others leave it out.", "In our tests on ten oxides and oxychlorides of divalent Cu, the gap in r²SCAN with a U missed measured ones by 0.4 eV on average, and was from 1.0 too narrow to 0.4 too wide."], "caution": "Some of these results are doubtful; see the notes after them.", "values": {"magnetic_order": "antiferromagnetic", "kind_of_order_is_decided_in_this_method": true, "net_moment_μB_per_formula_unit": 0.0, "site_moments_μB": {"Cu": [0.68, -0.68], "O1": [0.06, -0.06], "O2": [0.08, -0.08]}, "with_spin_orbit": {"sizes_of_spin_moments_μB": {"Cu": 0.67}}, "without_it_on_the_same_k_points": {"sizes_of_spin_moments_μB": {"Cu": 0.68}}, "list_of_orders": [{"order": "spins opposed in half of the Cu–Cu pairs at 4.95 Å and half at 8.05 Å", "energy_meV_per_magnetic_atom": -3.0}, {"order": "the ground state's order (spins opposed in half of the Cu–Cu pairs at 4.95 Å and all at 8.05 Å)", "energy_meV_per_magnetic_atom": -2.9}, {"order": "spins opposed in half of the Cu–Cu pairs at 4.95 Å and none at 8.05 Å", "energy_meV_per_magnetic_atom": -2.9}, {"order": "spins opposed in all of the Cu–Cu pairs at 4.95 Å and all at 8.05 Å", "energy_meV_per_magnetic_atom": -0.3}, {"order": "parallel spins", "energy_meV_per_magnetic_atom": 0}]}, "structure": {"cell": {"a": 8.363, "b": 5.309, "c": 16.108, "beta": 90.11}, "sites": [["Ba", "4e", 0, 0.037, 0.25], ["Cu", "4a", 0, 0, 0], ["Te", "8f", 0.1517, 0.4995, 0.415], ["O", "8f", 0.0494, 0.1876, 0.9012], ["O", "8f", 0.0337, 0.2967, 0.0711], ["O", "8f", 0.1883, 0.4379, 0.3041]], "relaxed_in": "r²SCAN+U (U = 3 eV on Cu)", "starting_structure": "a calculated one from the Open Quantum Materials Database"}, "ground_state": {"method": "r²SCAN+U", "program": "dft", "energy_above_hull_meV_per_atom": 24}, "notes_on_the_results": {"notes": ["By their coarse meshes of k-points, the list's energies can be several meV off.", "Spins are opposed in half of the Cu–Cu pairs at 4.95 Å and in all at 5.31 Å.", "No state is clearly lower than this one, of those found from 11 collinear starts. The list's distances and energies, per Cu, are from rougher runs with fewer k-points, on the structure relaxed from parallel spins. With the full k-points, and relaxed only where that promised a gain, this state lies 2.9 meV per Cu below parallel spins. Relaxing this order promised next to no gain, so its structure is the one to which the parallel start relaxed. The list leaves out further states, from −0.3 up.", "The electrons with a U may settle in several states, and this is the lowest that a search found in this cell."]}}